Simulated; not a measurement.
{"formula": "BaYAgTe3", "space_group": "Cmcm", "property": "point defect", "of": {"defect": "Mg on Y's site"}, "method": {"name": "r²SCAN+rVV10 supercell at one k-point, searched from several starting structures in PBEsol, corrected for its size, and set against HSE06's band edges", "program": "VASP 6.6.1, with our DFT code for the band edges and the permittivity, and pydefect 0.10.1 for the correction", "known_error": "Twenty-four acceptors' levels were 0.26 eV from measured ones on average, and mostly too deep; formation energies were 0.5 eV off for Schottky and Frenkel pairs, nearly all in halides, and a like calculation of neutral oxygen vacancies was 0.8 eV off."}, "notes": ["Charges from +1 to −1 were calculated, in a supercell of 48 atoms whose images lie 10.1 Å apart. There, at one mean-value k-point, away from Γ, VASP relaxed eight defect structures with PBEsol, and then, with r²SCAN+rVV10, the best at each charge that the defect held. A relaxation stops, often at its first step in the second functional, once it is predicted to gain under 4 meV more in the first or 8 meV in the second, and that gain is counted. One that runs out of steps may have up to 50 meV left. The size correction (after Kumagai and Oba) uses a static permittivity of 13.5 to 16.9 by axis.", "Only the nearest neighbours are listed, so longer bonds may be left out.", "The remaining notes are on the crystal's structure and ground state.", "r²SCAN+rVV10 puts Cu's and Ag's filled d levels too high, so such a compound's gap is typically 0.6 to 1.1 eV too narrow, and can close.", "With spin–orbit coupling a gap in r²SCAN+rVV10 is usually too narrow, so it needn't be nearer the real one than the gap without."], "structure": {"cell": {"a": 4.505, "b": 14.955, "c": 11.417}, "sites": [["Ag", "4c", 0, 0.4683, 0.25], ["Ba", "4c", 0, 0.7551, 0.25], ["Y", "4a", 0, 0, 0], ["Te", "4c", 0, 0.0797, 0.25], ["Te", "8f", 0, 0.3608, 0.0509]], "relaxed_in": "r²SCAN+rVV10", "starting_structure": "a measured one from the Crystallography Open Database"}, "values": {"host_band_gap_eV": 1.36, "stable_charges": [0, -1], "transition_levels": [{"charges": "0/-1", "above_valence_band_eV": 0.02, "below_conduction_band_eV": 1.34, "kind": "shallow acceptor"}], "formation_energy_with_fermi_level_at_valence_band_top_eV": {"0": 0.78, "-1": 0.8}, "formation_energy_with_fermi_level_in_mid_gap_eV": 0.12, "growth_for_these_energies": {"favours_the_defect": "most", "chemical_potentials_from_elements_at_0_K_eV": {"Mg": -1.97, "Y": -4.38}, "in_equilibrium_with": ["solid BaAg₂Te₂ from the Materials Project", "solid MgTe from the Materials Project", "solid Ba₃Ag₂Te₆ from our own calculations"]}}, "ground_state": {"method": "r²SCAN+rVV10", "program": "our DFT code", "energy_above_hull_meV_per_atom": 0, "magnetic_order": "none"}, "notes_on_the_results": {"notes": ["Aligned by the mean electrostatic potential, HSE06's valence-band top lies 0.25 eV below r²SCAN+rVV10's, and its conduction-band bottom 0.11 eV above r²SCAN+rVV10's, whose gap is 1.01 eV with the supercell's settings. These values leave out spin–orbit coupling, which narrows the ground state's gap by 0.23 eV. Unless it is said below, a deep level stays put while those edges move, so its depth changes by that edge's shift.", "The level (0/−1) is shallow: no deeper state of its hole was found by a search that began in PBEsol, and a hydrogen-like model with a calculated band mass of 0.39 free-electron masses binds it by roughly 0.022 eV.", "At a charge of −1, it has 6 Te at 2.98 to 3.11 Å and 4 Ag at 3.75 Å, where Y had 6 Te at 3.09 to 3.12 Å and 4 Ag at 3.67 Å.", "With the Fermi level less than 0.56 eV below the conduction-band bottom its energy is below zero, so it would form until it had pushed the Fermi level back."]}, "run_times": {"this_property": ["Our DFT code, r²SCAN single point, 2 runs (12 atoms): 11 s (24 k-points) and 41 s (120 k-points) on 4 vCPUs.", "Our DFT code, r²SCAN single point with band energies (12 atoms, 24 k-points, bands at 49 k-points): 8 s on 16 vCPUs (AMD EPYC).", "Our DFT code, r²SCAN single point with band energies, 2 runs (12 atoms): 25 s (24 k-points, bands at 8 k-points) and 41 s (81 k-points, bands at 4 k-points) on 4 vCPUs (Intel Xeon).", "Our DFT code, HSE06 single point (12 atoms, 48 k-points): 76 s on 32 vCPUs (AMD EPYC).", "Our DFT code, r²SCAN DFPT Γ-point phonons, permittivity and Born charges with their ground state (12 atoms, 81 k-points, further k-points of its own for the field's response): 1.9 min on 16 vCPUs (AMD EPYC).", "pydefect, finite-size charge corrections, 7 runs: 1 to 3 s each on 4 vCPUs, summing to 14 s.", "Its runs, timed or not, include those on the perfect crystal, and any on an element, but not those behind its hull of competing phases."]}}